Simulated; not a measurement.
{"film": "amorphous Ga–Zn oxide (Ga:Zn = 1:1)", "defect": "one added H", "method": "Plane-wave PAW DFT in VASP 6.6.1, with the potentials In_d, Ga_d_GW, Zn, O and H, at 450 eV, in a periodic amorphous cell of about 72 metal atoms, made self-consistent at the one k-point (¼, ¼, ¼). Each run begins with a rough one in PBEsol, which in a charged cell gives a BRMIX warning, as it starts from neutral atoms. Every run is a single point at a structure that r²SCAN relaxed in our DFT code, in a cell that a learned potential had quenched. A defect's structure is a minimum from a search about one site. It needn't be the lowest there, nor its charge the stable one. The cell has one defect for about 100 O, and a uniform background cancels any charge. Its O are matched to the perfect film's by the least movement, which also names any vacant site, and a distance from the defect is from the nearest of that site and its H. r²SCAN and LAK are meta-GGAs, and HSE06 is a screened hybrid. A quadrupole coupling, as NMR sees it, is C_Q = eQV_zz/h, where V_zz is the largest principal value in size of the electric field gradient at the nucleus, with the atoms at rest and no spin. η is that tensor's asymmetry, from 0 to 1, and near 1 the sign of C_Q means little. Q is 2.85783 for ²H, −25.58 for ¹⁷O, 772 for ¹¹⁵In, 107 for ⁷¹Ga and 122 for ⁶⁷Zn, in mb (Pyykkö, Mol. Phys. 116, 1328, 2018), the last good to 8%. The cores are frozen, so their polarisation is left out. The atoms described are any H, any hydroxyl's O, the nearest metal to any H on metal and, where electrons are trapped, the nearby metal or pair of metals whose spheres gain most s electrons in r²SCAN. Beside an H, those must also match the metals that hold the electrons in our DFT code. If that leaves no O or no metal, the most changed one is added, which is that within 4 Å whose 1s level the defect moves most, up or down. In, Ga and Zn count as bonded to O within 2.65, 2.35 and 2.5 Å, and to H within 2.45, 2.2 and 2.25, and H to O within 1.3.", "film's_making": "The film is modelled by 8 cubic, periodic and stoichiometric cells of 162 atoms, with no surface and no hydrogen of their own. A learned potential cooled each from a melt, at 10 K/ps from 1,900 to 700 K, at no pressure. r²SCAN relaxed the cells to zero pressure, though a cube keeps a shear stress of about 1 GPa, and aged them: it put a vacancy (neutral, and +2) or a proton at each O, or a hydride beside each metal atom, relaxed, undid that and relaxed again, and kept any form that was over 0.04 eV lower with no O–O or metal–metal bond. A wider search can still find lower ones. A sputtered or ALD film isn't made so, and its structure may differ.", "known_errors": "Against PySCF's r²SCAN with all electrons in 11 small molecules, the gradients at In, Ga and Zn were on average 10 to 12% too small with the usual potentials, and 2 to 4% with semicore ones, which free the next s and p shells. With either they were about 4% too small at O, and 3% too large at H. In four cells of amorphous InGaZnO₄, semicore potentials raised In's by 10%, Ga's by 9% and Zn's by 4%. No value here is corrected for that. In five defects' cells with the usual potentials, a cutoff of 600 eV or four k-points moved an element's in r²SCAN by under 1% on average. No larger cell was tried, and no second code has repeated a film.", "lab_check": "Against seven measured couplings of Zn, Ga and O in crystalline oxides and hydroxides, r²SCAN's median miss was 20%, which misses our bar of 15%, LAK's 20% and HSE06's 18%. r²SCAN's were 20 to 26% too small at three Ga, 43% at the one Zn, and up to 17% too large at three O. With semicore potentials, which we tried afterwards, its median miss was 18%. We found none at In or H, or in a film.", "series": "Quadrupole couplings: added H atoms in amorphous Ga–Zn oxide (Ga:Zn = 1:1)", "cell": {"name": "cell 7, site 87", "atoms_with_no_defect": "Ga36 Zn36 O90", "side_Å": 12.69, "film's_density_g/cm³": 5.17}, "charge": "−1", "hydrogen_is": "H on metal", "atoms_within_4_Å_of_the_defect_or_described_below,_by_their_numbers_in_this_cell,_xyz_in_Å": "H 162: 0.00 0.00 0.00; Ga 11: -0.08 0.74 -1.41; Zn 63: -0.55 -1.38 0.91; O 103: 0.16 2.25 1.42; O 113: -0.71 -0.36 2.56; O 117: 0.54 -2.62 0.06; Zn 44: 1.88 1.40 1.32; Ga 24: -1.28 1.35 1.98; O 101: 1.72 0.89 -1.92; O 100: -1.01 -0.35 -2.54; O 124: -0.57 2.47 -1.23; O 87: 2.78 -0.06 0.65; O 90: -2.63 1.01 0.77; Ga 22: 2.98 -0.19 -1.13; O 86: -2.33 -2.07 0.78; Ga 5: -3.45 -0.66 0.72; Zn 37: 0.68 3.53 -0.09; Ga 4: 2.24 -3.00 -0.42; Zn 64: -2.99 -0.11 -2.61", "about_this_form": ["This form came from a search for H on metal, which usually isn't the lowest at this charge: in r²SCAN a hydroxyl beside a metal–metal bond is often lower.", "The film doesn't go back once this defect is undone, so its changes include a lasting rearrangement."], "nuclei": [{"nucleus": "²H of atom 162", "is": "an H on metal", "neighbours_(and_how_many_O_each_metal_has)": "Ga at 1.60 Å (3 O), Zn at 1.75 Å (3 O); nearest O at 2.67 and 2.68 Å", "C_Q_MHz": {"r²SCAN": 0.093, "LAK": 0.096, "HSE06": 0.095}, "η": {"r²SCAN": 0.12, "LAK": 0.12, "HSE06": 0.12}}, {"nucleus": "¹⁷O of atom 103", "is": "the most changed O within 4 Å", "neighbours_(and_how_many_O_each_metal_has)": "Ga at 1.79 Å (4 O), Zn at 1.92 Å (4 O), Zn at 2.05 Å (5 O)", "from_the_defect_Å": 2.67, "in_the_perfect_film": "Ga at 1.89 Å (4 O), Ga at 1.94 Å (4 O), Zn at 1.99 Å (4 O), Zn at 2.14 Å (4 O)", "moved_from_there_Å": 1.87, "in_the_perfect_film_in_r²SCAN": {"C_Q_MHz": -3.35, "η": 0.86}, "C_Q_MHz": {"r²SCAN": -3.94, "LAK": -3.7, "HSE06": -4.07}, "η": {"r²SCAN": 0.93, "LAK": 0.98, "HSE06": 0.89}}, {"nucleus": "⁷¹Ga of atom 11", "is": "the nearest metal to an H on metal", "neighbours": "O at 1.81, 1.82 and 1.88 Å; H at 1.60 Å; nearest metal Ga at 3.14 Å", "from_the_defect_Å": 1.6, "in_the_perfect_film": "O at 1.82, 1.82, 1.88 and 1.89 Å; nearest metal Ga at 3.13 Å", "moved_from_there_Å": 0.22, "in_the_perfect_film_in_r²SCAN": {"C_Q_MHz": -19.1, "η": 0.07}, "C_Q_MHz": {"r²SCAN": 13.2, "LAK": 13.3, "HSE06": 13.6}, "η": {"r²SCAN": 0.93, "LAK": 0.93, "HSE06": 0.99}}], "other_atoms_within_4_Å": {"columns": "the atom (and its neighbours), its distance from the defect in Å, C_Q in MHz in the perfect film in r²SCAN, the same here in r²SCAN, LAK and HSE06, and η here in r²SCAN", "rows": ["Zn 63 (3 O and 1 H, was 4 O) 1.75 37.4 33.1 33.2 33.6 0.49", "O 113 (Ga2Zn) 2.68 5.23 5.58 5.22 5.77 0.51", "O 117 (GaZn2) 2.68 4.43 4.38 3.95 4.56 0.80", "Zn 44 (4 O) 2.69 -23.6 -29.6 -29.7 -31.2 0.69", "Ga 24 (4 O) 2.71 24.5 -16.5 -16.6 -17.2 0.43", "O 101 (Ga3) 2.73 5.57 5.28 4.92 5.49 0.18", "O 100 (Ga2Zn) 2.76 5.63 5.57 5.15 5.79 0.61", "O 124 (Ga2Zn) 2.81 5.78 5.90 5.55 6.05 0.48", "O 87 (GaZn2) 2.86 4.16 4.80 4.38 5.00 0.55", "O 90 (Ga2Zn) 2.93 4.54 4.68 4.38 4.83 0.65", "Ga 22 (4 O) 3.19 12.6 13.9 14.0 14.5 0.62", "O 86 (GaZn2) 3.21 5.68 5.59 5.13 5.78 0.49", "Ga 5 (4 O) 3.59 -19.3 -18.7 -18.6 -19.5 0.67", "Zn 37 (5 O, was 4 O) 3.60 11.2 16.6 17.0 16.8 0.30", "Ga 4 (4 O) 3.77 22.0 22.4 22.4 23.3 0.48", "Zn 64 (4 O, was 5 O) 3.97 14.7 14.8 15.0 15.0 0.78"]}, "run_times": ["r²SCAN ground state, with core levels and field gradients, in VASP, 2 runs (162 to 163 atoms): 507 to 645 s each on 16 vCPUs (AMD EPYC, Intel Xeon).", "LAK ground state, with core levels and field gradients, in VASP (163 atoms): 613 s on 16 vCPUs (AMD EPYC).", "HSE06 ground state, with core levels and field gradients, in VASP (163 atoms): 4,202 s on 16 vCPUs (AMD EPYC)."]}